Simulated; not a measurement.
{"formula": "Er2Mn3Si5", "space_group": "P4/mnc", "property": "orbital make-up of the electronic states", "method": {"name": "r²SCAN, with Löwdin's projections of the states", "program": "our DFT code", "known_error": "In our tests on 61 crystals, our DFT code and VASP agreed within 0.05 eV on a centre and 1 point on a share nine times in ten, but another choice of orbitals often changes a share by 10 to 60% of itself, and typically moves a centre by 0.1 eV, or by 0.3 for an early metal's d and 0.7 for a metal's p."}, "notes": ["Our DFT code projects the states on free atoms' orbitals, made orthogonal by Löwdin's method, and our own script averages over energy, so counts and shares are approximate.", "A shell's centre is the mean energy of the middle 80% of its filled states, over all its element's atoms, and its marks are the means around their 10% and 90% points. Its count includes its share of the bonds, so a formally empty shell has one too.", "Energies are from the Fermi level, and states are counted down to −12 eV, or −17 for Er 5d and Si 3p. A shell may have gaps between its marks, so its centre is a mean and needn't be a level. Weight in a distant band can pull a mark far out, and the centre too.", "Densities of states are of both spins, and are converged to about 5%, except beside narrow peaks and in dips. Those at the Fermi level are averaged over about 0.1 eV, so beside a steep edge they take in its tail.", "The rest of the states lies in shells that aren't named, such as most elements' outer s, or in no orbital, as between the atoms. Most metals' empty p shells aren't projected on, so their neighbours' counts and shares take in part of that weight.", "The d shell of Er is wide enough to take in part of the neighbours' states, so its weight in the filled states and at the Fermi level can be too high.", "The remaining notes are on the crystal's structure and ground state.", "Er is calculated as trivalent, with its 4f electrons held in the core, so their moment and levels are left out. Its PAW file is pslibrary's, regenerated with an added f projector that was set by agreement with VASP.", "r²SCAN can give a metal moments that are too large, or that the real one lacks, and can choose the wrong order."], "caution": "The crystal's structure or ground state is in some doubt; see the notes after the results.", "structure": {"cell": {"a": 10.553, "c": 5.455}, "sites": [["Er", "8h", 0.0742, 0.24, 0], ["Mn", "4d", 0, 0.5, 0.25], ["Mn", "8h", 0.3612, 0.618, 0], ["Si", "4e", 0, 0, 0.2258], ["Si", "8g", 0.1755, 0.6755, 0.25], ["Si", "8h", 0.1827, 0.4785, 0]], "relaxed_in": "r²SCAN", "starting_structure": "a measured one from the Crystallography Open Database"}, "values": {"filled_shells": {"Er 5d": {"electrons_per_atom": 2.5, "centre_eV": -3.21, "lower_mark_eV": -8.3, "upper_mark_eV": -0.7}, "Mn 3d": {"electrons_per_atom": 5.9, "centre_eV": -2.39, "lower_mark_eV": -4.6, "upper_mark_eV": -0.8}, "Si 3p": {"electrons_per_atom": 2.9, "centre_eV": -4.04, "lower_mark_eV": -8.2, "upper_mark_eV": -1.4}}, "states_at_the_fermi_level_per_eV_per_atom": 0.41, "mean_states_per_eV_per_atom_in_ranges_from_the_fermi_level": {"−1.5 to 0 eV": 0.53, "−0.3 to 0 eV": 0.35, "0 to 0.3 eV": 0.5, "0 to 1.5 eV": 0.54}, "shares_at_the_fermi_level_percent": {"Mn 3d": 55, "Er 5d": 19, "Si 3p": 18, "the rest": 9}, "states_at_the_fermi_level_per_eV_per_atom_of_its_element": {"Er 5d": 0.39, "Mn 3d": 0.75, "Si 3p": 0.14}}, "ground_state": {"method": "r²SCAN", "program": "our DFT code", "energy_above_hull_meV_per_atom": 0, "magnetic_order_without_4f_moments": "ferrimagnetic", "kind_of_order_is_decided_in_this_method": false}, "notes_on_the_results": {"notes": ["Within 1.5 eV of the Fermi level the density of states, per eV and atom and averaged over about 0.1 eV, is highest (0.88) at the lower end of that range. Within 1.5 eV of the Fermi level it is lowest (0.32) at −0.30 eV.", "The remaining notes are on the crystal's structure and ground state.", "Learned potentials relaxed some other structures of this formula and put them higher, and DFT didn't calculate them, so one may still be lower.", "The magnetic order is undecided, since the lowest states are too close to rank with confidence.", "In its magnetic order, a distortion shifts atoms by up to 0.06 Å, which is averaged out in the structure that is given."]}, "run_times": {"this_property": ["Our DFT code, r²SCAN single point with density of states (40 atoms, 112 k-points, 588-point k-mesh for the density of states, spin-polarised): 11 min on 16 vCPUs (Intel Xeon)."]}}